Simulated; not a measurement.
{"step": "SiH2I2* → SiHI2* + H*", "covered_by": "I*, 8 in the cell, or 5.9 a nm²", "face": "Mo₃Si(110)", "about": "Part of a network of reactions for the thermal atomic layer deposition of Mo3Si on itself. The slab was cut from the crystal at rev-vdW-DF2's lattice (a = 4.891 Å), and is 6.7 Å thick, with its lowest 44% of atoms held and Si outermost. In rev-vdW-DF2 it had the lowest surface energy of 15 endings of 5 low-index faces that aren't polar, each in its smallest cell, at chemical potentials midway between those of the film's equilibria with its two neighbouring solids. In rev-vdW-DF2's tests of this slab with Cl, CO and an adatom, a finer k-mesh than the energies' moved an energy of adsorption by up to 0.008 eV (0.5%), a wider cell (where the site was the same) by 0.005 eV (0.3%), and more held layers by 0.05 eV (3.1%), where the percentages are of those energies' mean size.", "method": "Plane-wave PAW DFT in our DFT code. rev-vdW-DF2 made the structures and vibrations, from starts that learned potentials proposed, and r²SCAN+rVV10, optB88-vdW and RPBE are single points on those structures. optB88-vdW is close kin to rev-vdW-DF2, so their agreement shows little. RPBE has no dispersion, so it binds large fragments too weakly, to the slab and to each other. A star marks what is adsorbed. Energies are electronic, with no zero-point energy unless they say so. PET-MAD ran with D3 dispersion. The slab is Mo48Si24, with its lowest 32 atoms held, in a cell of 1.35 nm² by 22.5 Å, with a dipole correction. Its k-mesh is 2×2 shifted for structures and 3×3 shifted for energies, which are extrapolated from a Gaussian smearing of 0.2 eV. Each energy had a search for lower electronic states. rev-vdW-DF2's also tested for a magnet, and the other methods have spin only where it found one. In a bond or a structure the slab's atoms are marked (s) and the layer's (l), and z is from the slab's highest atom under the layer alone. Atoms count as bonded within 1.22 times the sum of their covalent radii plus 0.1 Å, and hollows of different stacking aren't told apart. Wavenumbers are with the slab held still, so by the reduced mass the stretch of a bond to one of its atoms is too low, by up to about half where that atom is much the lighter. The layer is held still too, so the stretch of a heavy atom's bond to one of its light atoms can be several times too low. The layer's copies are spectators, and whatever the equation names is added to them. Every structure has that same count, which stay whole on the slab but are arranged anew, and its energy is taken against the layer alone, as its own search arranged it, which needn't be the lowest way. What is added can squeeze the spectators into the rest of a small cell, which can cost more than on a wide face at this coverage. Only a metal atom that is added, bare or in a complex, may bond to spectators, and not if one of its ligands is their like. Any other bond to one counts as another species, and so as another step. Whether such a layer would form, or last at a process's temperature, isn't tested here. Each reactant and product is at its lowest found, in a cell of its own with the whole layer. But SiH2I2* was sought by landing the free molecule, so a lower form may lie behind a barrier. A path may pass through such a form, and the values still count from the given one.", "the_layer_alone_in_rev-vdW-DF2": {"copies_by_their_bonds": {"I to 1 Mo and 1 Si": 8}}, "search": "The learned potential PET-MAD began 18 scans and 40 guesses with the bonds half made, tried tops in 64 further arrangements of the spectators, and refined the lowest. DFT tried 2 of its lowest paths, and a lower one may exist. Moves between sites, of the spectators too, are taken to be faster than the step.", "known_errors": ["Against 15 barriers of small molecules on Ru, Rh, Ir and NiAl, derived from measurements (three are those of functionals that match molecular beams, one of them RPBE), the mean absolute error was 0.41 eV (46% of the mean size) in rev-vdW-DF2, 0.50 (55%) in r²SCAN+rVV10, 0.35 (39%) in optB88-vdW and 0.16 (18%) in RPBE. On average rev-vdW-DF2 put the 7 from the gas 0.56 eV (77%) too low, the 5 splittings on the surface 0.29 eV (31%) too low and the 3 recombinations 0.28 eV (22%) too high. In rev-vdW-DF2, 29 differences between them of over 0.2 eV (0.87 on average) were 58% off, and 86% had the right sign. So rev-vdW-DF2 missed our pass mark (0.2 eV and 25%, with differences under 50% off and 85% right in sign). RPBE met it. Trends between faces are barely tested. No measured case had a halogen, a precursor or a large ligand, or was on Mo or a silicide.", "That check is of clean faces. Among spectators only two values were checked, water's binding among O on Ru and CO's barrier to burning among O on Rh (with 0.44 of a layer, against the measured 0.5), and the mean absolute error was 0.18 eV (20% of the mean size) in rev-vdW-DF2, 0.33 (37%) in r²SCAN+rVV10, 0.18 (21%) in optB88-vdW and 0.27 (30%) in RPBE. These are too few for a pass.", "A lower arrangement may exist. A fragment that is no step's reactant has seldom had such a start.", "Of 161 random states and tops on covered faces, a search twice as long from another seed found one lower by over 0.1 eV for 29 (18%), by 1.12 eV at most, and only a higher one for 25. It found one for 1 of the 2 that had none.", "In 14 random cases with no spin in the narrower cells, VASP's r²SCAN+rVV10 gave the saddles' heights over their two ends within 0.008 eV of this program's on average (1.0% of their mean size), and 0.04 eV at worst."], "outcome": "The top is a saddle that was converged on DFT's forces, with a negative curvature along its mode. DFT relaxations from its two sides gave the structures before and after it. Those could stop at 0.05 eV/Å, so either may be a shelf and no true minimum.", "top_above_the_reactants_eV": {"covered": {"rev-vdW-DF2": 0.95, "r²SCAN+rVV10": 1.14, "optB88-vdW": 1.2, "RPBE": 2.09, "range": "1.14 eV, 85% of their mean size (0.25 eV without RPBE)"}, "clean": {"rev-vdW-DF2": 0.1, "r²SCAN+rVV10": 0.14, "optB88-vdW": 0.1, "RPBE": 0.1}}, "top_above_the_free_molecule_eV": {"covered": {"rev-vdW-DF2": 0.56, "r²SCAN+rVV10": 0.71, "optB88-vdW": 0.68, "RPBE": 2.3, "range": "1.74 eV, 164% of their mean size (0.15 eV without RPBE)", "signs": "agree"}, "clean": {"rev-vdW-DF2": -1.77, "r²SCAN+rVV10": -1.82, "optB88-vdW": -1.64, "RPBE": -0.81}}, "top_above_the_products_eV": {"covered": {"rev-vdW-DF2": 0.38, "r²SCAN+rVV10": 0.43, "optB88-vdW": 0.31, "RPBE": 0.3, "range": "0.13 eV, 37% of their mean size (0.12 eV without RPBE)"}, "clean": {"rev-vdW-DF2": 0.31, "r²SCAN+rVV10": 0.22, "optB88-vdW": 0.34, "RPBE": 0.01}}, "reaction_energy_eV": {"covered": {"rev-vdW-DF2": 0.57, "r²SCAN+rVV10": 0.71, "optB88-vdW": 0.89, "RPBE": 1.79, "range": "1.22 eV, 123% of their mean size (0.32 eV without RPBE)", "signs": "agree"}, "clean": {"rev-vdW-DF2": -0.21, "r²SCAN+rVV10": -0.08, "optB88-vdW": -0.24, "RPBE": 0.09}}, "rise_of_the_top_from_the_clean_face_eV": {"rev-vdW-DF2": 2.33, "r²SCAN+rVV10": 2.53, "optB88-vdW": 2.32, "RPBE": 3.1, "range": "0.78 eV, 30% of their mean size (0.21 eV without RPBE)", "signs": "agree"}, "rates": {"about": "By transition-state theory, at kT/h over the highest in free energy of the top and the two sides, with no tunnelling, diffusion or count of equivalent paths. Where two fragments meet, a constant is per site, and is to be multiplied by both coverages. The adsorbate's atoms vibrate harmonically on a rigid slab, with imaginary modes and those under 50 cm⁻¹ raised to that, which understates the entropy of what is loosely bound. They leave out the layer's own vibrations and the entropy of its arrangements.", "°C": [200, 300, 400], "forward": {"rev-vdW-DF2_zero_point_change_to_the_top_eV": -0.06, "rev-vdW-DF2_prefactor_over_the_top_at_300_°C_per_s": "8.7e+11", "log10_rate_constant_per_s": {"rev-vdW-DF2": [2.4, 4.1, 5.3], "r²SCAN+rVV10": [0.4, 2.4, 3.9], "optB88-vdW": [-0.2, 1.9, 3.4], "RPBE": [-9.6, -5.9, -3.2], "range": [12.0, 10.0, 8.5], "range_without_RPBE": [2.6, 2.2, 1.9]}}, "backward": {"rev-vdW-DF2_zero_point_change_to_the_top_eV": -0.04, "rev-vdW-DF2_prefactor_over_the_top_at_300_°C_per_s": "1.2e+13", "log10_rate_constant_per_s": {"rev-vdW-DF2": [9.4, 10.1, 10.6], "r²SCAN+rVV10": [8.8, 9.6, 10.2], "optB88-vdW": [10.1, 10.7, 11.1], "RPBE": [10.2, 10.8, 11.2], "range": [1.4, 1.2, 1.0], "range_without_RPBE": [1.3, 1.1, 0.9]}}, "from_the_gas": {"about": "Of an ideal gas that is trapped at every collision, and then either leaves or takes this step, on 15 sites a nm². It assumes a free way to where the path begins, which may be a ready hole in the layer, so the real chance may be orders of magnitude lower.", "collisions_per_site_and_s_at_10_Pa": [4800.0, 4400.0, 4000.0], "log10_chance_per_collision_if_the_way_in_is_free": {"rev-vdW-DF2": [-10.7, -9.6, -8.8], "r²SCAN+rVV10": [-12.3, -10.9, -9.9], "optB88-vdW": [-12.0, -10.6, -9.7], "RPBE": [-29.2, -24.9, -21.8], "range": [18.5, 15.3, 13.0], "range_without_RPBE": [1.6, 1.3, 1.1]}}}, "in_rev-vdW-DF2": {"apart": {"SiH2I2*": "it lies clear of the slab", "H*": "H to 3 Mo", "SiHI2*": "Si to 2 Mo and 2 Si; H to 1 Mo; I to 1 Si"}, "along_the_path": {"before": {"eV_against_the_top_on_the_structures_mesh": -0.28, "parting_Si2–H4_Å": 1.68, "bonded": "Si to 2 Mo and 2 Si; H to 1 Mo (×2)"}, "top": {"eV_against_the_top_on_the_structures_mesh": 0.0, "parting_Si2–H4_Å": 2.81, "bonded": "Si to 2 Mo and 2 Si; H to 1 Mo; H to 1 Mo and 1 Si; I to 1 Si"}, "after": {"eV_against_the_top_on_the_structures_mesh": -0.44, "parting_Si2–H4_Å": 3.69, "bonded": "Si to 2 Mo and 2 Si; H to 1 Mo; H to 3 Mo; I to 1 Si"}}, "at_the_top": {"bonds_to_the_slab_Å": {"Si2–Mo(s)": [2.48, 2.75], "Si2–Si(s)": [2.67, 2.72], "H3–Mo(s)": [1.85], "H4–Si(s)": [1.73], "H4–Mo(s)": [1.79], "I5–Si(s)": [3.02]}, "own_bonds_Å": {"I1–Si2": 2.52, "Si2–H3": 1.66, "Si2–I5": 2.58}, "bader_charge_e": -0.74, "bader_charges_e": {"I1": -0.38, "Si2": 0.98, "H3": -0.55, "H4": -0.47, "I5": -0.33}, "work_function_eV": {"the_layer_alone": 4.83, "with_it": 5.12}, "wavenumbers_cm-1": "247i 33 45 50 67 81 112 220 295 368 634 984 1328 1410 1541", "to_the_nearest_spectators_Å": ["H4–I(l) 2.72", "H3–I(l) 2.84", "H4–I(l) 3.60"], "structure_Å": "I1 0.00 0.00 3.43; Si2 1.67 0.47 1.61; H3 1.09 1.99 1.30; H4 2.20 -2.14 0.69; I5 3.56 1.54 3.00; Mo(s) 2.06 -0.80 -0.49; Mo(s) 1.27 2.14 -0.53; Si(s) -0.36 -0.03 -0.05; Si(s) 3.70 1.31 -0.01; Si(s) 3.75 -2.75 0.23; I(l) 3.56 -2.87 2.92; I(l) 0.02 4.19 2.74; I(l) 1.00 -5.27 1.99"}}, "notes": ["SiH2I2* is bound differently on the clean face (Si to 2 Mo and 2 Si; H to 1 Mo (×2)), so the two faces' values are of unlike states.", "In RPBE the reactant lies above the free molecule at this structure, so barriers and rates from that state mean little there."], "doubts": ["The barrier to getting through the layer from the gas has no estimate here, and may be what limits this step.", "Some of these results are doubtful; see the notes after them."], "notes_on_the_results": {"doubts": ["In rev-vdW-DF2 2 of 5 starts of SiH2I2* on the clean face didn't stay as they were. The lowest of those became SiHI2* + H*, 0.04 eV below the given state, which may be short-lived.", "On PET-MAD 36 of 112 starts of SiH2I2* on the clean face broke up, so it may split as it lands. Its state is only the lowest that stayed whole.", "In rev-vdW-DF2 1 of 5 starts of SiHI2* on the clean face didn't stay as they were. The lowest of those became SiI2* + H*, 0.47 eV above the given state, which may be short-lived."]}, "run_times": ["a search for a fragment's layers with the learned potential PET-MAD (84 atoms): 1,198 s on 16 vCPUs (AMD EPYC).", "anneals by molecular dynamics, and relaxations with a learned potential, and not DFT (80 atoms): 90 s on one shared H100.", "relaxations with a learned potential, and not DFT (80 atoms): 1 s on one shared H100.", "rev-vdW-DF2 relaxation of a slab in our DFT code, 4 runs (80 atoms): 91 to 130 s each on 16 vCPUs (AMD EPYC).", "rev-vdW-DF2 single point on a slab in our DFT code, with a search for lower electronic states, 3 runs (80 to 85 atoms): 39 to 540 s each on 16 vCPUs (AMD EPYC, Intel Xeon).", "a search for a fragment's poses with the learned potential PET-MAD (77 atoms): 943 s on 16 vCPUs (AMD EPYC).", "a search for a step's saddles with the learned potential PET-MAD, 2 runs (77 to 85 atoms): 974 to 1,110 s each on 16 vCPUs (AMD EPYC).", "a search for a fragment's poses among spectators with the learned potential PET-MAD (85 atoms): 570 s on 16 vCPUs (Intel Xeon).", "rev-vdW-DF2 search for a saddle and its ends in our DFT code, with the learned potential PET-MAD choosing the steps (85 atoms): 1,039 s on 16 vCPUs (Intel Xeon).", "r²SCAN+rVV10 single point on a slab in our DFT code, with a search for lower electronic states, 2 runs (80 to 85 atoms): 170 to 242 s each on 16 vCPUs (AMD EPYC, Intel Xeon).", "optB88-vdW single point on a slab in our DFT code, with a search for lower electronic states, 2 runs (80 to 85 atoms): 52 to 84 s each on 16 vCPUs (AMD EPYC).", "RPBE single point on a slab in our DFT code, with a search for lower electronic states, 2 runs (80 to 85 atoms): 51 to 52 s each on 16 vCPUs (AMD EPYC).", "rev-vdW-DF2 force constants of an adsorbate by finite differences in our DFT code (85 atoms): 439 s on 16 vCPUs (AMD EPYC)."]}